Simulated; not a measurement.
{"property": "XPS core-level shifts at a defect", "host": "zinc-blende GaAs", "formula": "GaAs", "space_group": "F-43m", "defect": "Tc on a site of Ga", "symbol": "Tc_Ga(0)", "charge": 0, "series": ["Core-level shifts of the host's atoms around a guest on a site of Ga in zinc-blende GaAs"], "method": "Every value is calculated by DFT, and not measured, in the plane-wave PAW program VASP 6.6.1. The cell has 216 sites, on a lattice from r²SCAN in our DFT code, with one mean-value k-point, a cutoff of 410 eV, a finer grid for the density than usual and the PAW files As_GW, Ga_GW and Tc_pv. The Ga that gets a hole has Ga_d_GW instead, whose d shell is in the valence, both with the hole and without, but not in the relaxation or the table of atoms. The start is the lowest state of this charge in an earlier search of many sites, shapes and spins, in r²SCAN and HSE06. Its relaxation is in the meta-GGA r²SCAN, as a closed shell. That state's bonds, charges and core levels are used to choose at most three atoms, within 5.5 Å of the defect. On that structure, r²SCAN, the screened hybrid HSE06 and the GGA PBEsol give each one's binding energy as the difference of two total energies (ΔSCF), without and with a whole core hole. Its electron leaves the cell, the valence electrons relax, and the atoms and the other core electrons are held. The hole has no spin, and there is no spin–orbit coupling. Such an energy holds a constant of the PAW file, so only its shift is given, from a reference in the same supercell. Our own code aligns each cell with the perfect one by its far atoms' core levels, and takes out the potential of a charged defect's images, as Kumagai and Oba's point charges (Phys. Rev. B 89, 195205) in the crystal's calculated static permittivity. Bader charges are from critic2, with the smooth valence density summed in the whole density's basins, so they can differ from all-electron ones. The warm-ups start from neutral atoms' density, which in a charged cell draws a harmless warning from VASP's mixer (BRMIX).", "definitions": "A positive shift is to a higher binding energy. It's that between two peaks of one sample, with one Fermi level, in the limit of few defects. A defect that moves the Fermi level also moves all the peaks together, which isn't counted. A charged defect's own potential is counted, with no screening by free carriers or by a nearby defect of the other sign. The initial-state part is from the Kohn–Sham core level in the ground state, and the screening part is the rest, which is negative where the electrons screen the hole better than at the reference. The final state is the one that an SCF with a closed shell reached, and there are no satellites, widths or intensities. Few atoms lie beside a dilute defect, so a shift doesn't show that its peak could be seen. A small v is a vacancy.", "lab_check": "This method missed its lab check, whose mark was a mean miss of 25%. On 36 shifts of a host's atom with one or two known bonds changed, r²SCAN's mean miss was 0.63 eV, or 56% of the measured shifts' mean size (59% in HSE06 and 52% in PBEsol). Of the 34 that were measured at 0.3 eV or more, it gave 33 the right sign and 1 almost no shift, but it gave the smaller shift of Si–H in silicon the wrong sign. All are lines of O, C, Si, Ge or As, so no metal's line was checked, and none was measured at a lone defect in a bulk crystal. They are of the same bond at a surface, at an interface or in a film, where its strain, screening and charge differ. Our shift was too large in 13 of the 14 where our defect was charged (mostly O–H), and too small in 15 of the 22 where it was neutral. On 6 shifts between two forms of a guest, mostly in heavily doped or implanted samples, r²SCAN's mean miss was 2.55 eV (89%), with every sign right. Most of that miss is from two shifts in SiO₂ between forms of opposite charge, which it made about 2.5 times too large.", "known_error": "In our tests in r²SCAN, a cell about twice as large moved 35 shifts at 16 charged defects by a mean 0.02 eV (1.5% of their mean size) and at most 0.08, and 12 shifts at 6 neutral ones by a mean 0.04 eV (6%) and at most 0.15, at a deep defect in silicon. A cutoff of 600 eV with harder PAW files for the light elements moved 20 shifts by a mean 0.01 eV (0.7%). Like atoms' core levels in the perfect cells differ by up to 0.04 eV, and mostly by under 0.01, so a shift of under 0.1 eV means little. Searching 47 defects again, with three times the random moves, found a state that was over 0.1 eV lower at 5 of their 154 stable charges (3%), all in oxides.", "notes": ["Tc's own line isn't given, as this defect is the reference for Tc's other forms in this crystal.", "With one k-point, atoms that should be alike beside a deep defect in silicon can differ in their places and shifts, and the most shifted of them is the one given. This host's narrow gap probably gives it the same error.", "This PAW file for As freezes the shallow 3d shell that holds the hole, which can put its shifts off, above all beside O or F. "], "lines": [{"line": "As 3d", "atom": "As5", "which": "the As whose bonds the defect changes most, or one of several such, which is on or near a site of its own, 2.4 Å from the nearest part of the defect", "neighbours_in_r²SCAN": "1 Tc at 2.39 Å and 3 Ga at 2.47 Å", "Bader_charge_in_r²SCAN_e": -0.56, "against": "the line of As in the perfect crystal", "shift_eV": {"r²SCAN": -0.12, "HSE06": -0.13, "PBEsol": -0.13}, "agreement_between_methods": "The three methods agree on the sign. They span 0.01 eV, or 8% of their mean size.", "parts_in_r²SCAN_eV": {"initial_state": -0.05, "screening": -0.07}, "alignment_and_images_included_in_r²SCAN_eV": 0.0, "reference_sites_in_r²SCAN": [{"neighbours": "4 Ga at 2.45 Å", "Bader_charge_e": -0.67}]}, {"line": "Ga 2p", "atom": "Ga14", "which": "of the Ga at and around the defect, the one with the largest initial-state shift, which is on or near a site of its own, 4.0 Å from the nearest part of the defect", "neighbours_in_r²SCAN": "4 As at 2.45 to 2.47 Å", "Bader_charge_in_r²SCAN_e": 0.65, "against": "the line of Ga in the perfect crystal", "shift_eV": {"r²SCAN": -0.11, "HSE06": -0.09, "PBEsol": -0.12}, "agreement_between_methods": "The three methods don't settle the sign, as at least one is within 0.1 eV of zero. They span 0.03 eV, or 28% of their mean size.", "parts_in_r²SCAN_eV": {"initial_state": -0.05, "screening": -0.06}, "alignment_and_images_included_in_r²SCAN_eV": 0.0, "reference_sites_in_r²SCAN": [{"neighbours": "4 As at 2.45 Å", "Bader_charge_e": 0.67}]}], "structure_in_r²SCAN": {"shape": "One Tc lies on a 4-fold site of Ga, with 4 As at 2.39 Å.", "largest_force_eV_per_Å": 0.01, "triplet_above_the_closed_shell_at_this_structure_and_k_point_eV": 0.71, "nearest_and_most_shifted_atoms": {"columns": "atom, x, y and z (Å from the defect's middle), Bader charge (e), and initial-state shift (eV; As 3d and Ga 2p) from its own site in the perfect crystal, or for one of the defect's own atoms from its reference. The initial-state shifts of Ga are rough here, with the d shell frozen, which has moved them by up to 0.6 eV, or more than their size", "rows": ["Tc1 0.000 0.000 0.000 +0.34 –", "As2 1.377 -1.377 -1.388 -0.55 -0.03", "As3 1.377 1.388 1.377 -0.55 -0.03", "As4 -1.388 -1.377 1.377 -0.55 -0.03", "As5 -1.382 1.382 -1.382 -0.56 -0.05", "Ga6 2.826 0.001 2.826 +0.65 -0.04", "Ga7 2.826 -2.827 -0.001 +0.65 -0.04", "Ga8 -0.001 -2.827 2.827 +0.65 -0.04", "Ga9 2.825 0.012 -2.836 +0.65 -0.05", "Ga10 2.825 2.836 -0.012 +0.65 -0.05", "Ga11 -0.012 2.836 2.826 +0.65 -0.05", "Ga12 -2.836 0.012 2.825 +0.65 -0.05", "Ga13 -0.012 -2.826 -2.836 +0.65 -0.05", "Ga14 -2.836 -2.825 -0.011 +0.65 -0.05", "Ga15 -2.834 0.000 -2.834 +0.65 -0.05", "Ga16 -0.001 2.834 -2.834 +0.65 -0.05"]}, "primitive_cell_Å": ["2.8340 -2.8341 0.0000", "-2.8340 0.0000 -2.8340", "2.8340 2.8341 0.0000"], "supercell_matrix": [[3, 6, 3], [3, 0, 3], [3, 0, -3]], "nearest_image_Å": 17}, "run_times": ["r²SCAN relaxation in VASP, with core levels and a triplet's single point (216 atoms): 1,957 s on 16 vCPUs (AMD EPYC).", "r²SCAN relaxation of the perfect cell in VASP, with core levels (216 atoms): 655 s on 16 vCPUs (AMD EPYC).", "r²SCAN single point in VASP, and its Bader charges in critic2, 2 runs (216 atoms): 976 to 991 s each on 16 vCPUs (AMD EPYC, Intel Xeon).", "r²SCAN single points without a core hole and with each, in VASP, from a semilocal warm-up, 4 runs (216 atoms): 730 to 1,392 s each on 16 vCPUs (AMD EPYC, Intel Xeon).", "HSE06 single point without a core hole, in VASP, from a semilocal warm-up, 4 runs (216 atoms): 1,531 to 2,547 s each on 16 vCPUs (AMD EPYC).", "HSE06 single point with a core hole, in VASP, from a semilocal warm-up, 4 runs (216 atoms): 1,613 to 2,944 s each on 16 vCPUs (AMD EPYC, Intel Xeon).", "PBEsol single points without a core hole and with each, in VASP, from a semilocal warm-up, 4 runs (216 atoms): 475 to 694 s each on 16 vCPUs (AMD EPYC, Intel Xeon).", "PBEsol single point without a core hole, in VASP, from a semilocal warm-up (216 atoms): 140 s on 16 vCPUs (Intel Xeon)."]}